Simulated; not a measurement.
{"material": "amorphous La₆₄Hf₃₀Zr₆ oxide", "family": "amorphous high-κ oxides", "design": {"base": "La", "second": "Hf", "second_percent": 30, "third": "Zr", "third_percent": 6, "fourth": null, "fourth_percent": 0, "nitrogen": 0}, "nominal_atomic_percent": {"Hf": 11.19, "La": 23.88, "O": 62.69, "Zr": 2.24}, "method": "One cell of this glass, which learned potentials quenched from the melt and DFT then relaxed. One cell's values scatter about the glass's. Springs kept the hot anions from pairing. So fast a quench leaves more disorder than a real glass has, and the composition may really crystallise or unmix. VASP then calculated the cells in r²SCAN+rVV10 at one k-point, without spin. A learned potential proposes how the ions follow a strain or a field, and directions in which it slides are pinned. That can leave one cell's modulus a fifth too high. The moduli are Voigt's averages, an upper bound. Neighbours are counted within 1.32 times the cation's usual distance to its three nearest anions, and their means are over the cations. The mean bond length averages each kind of bond's median. The formation energy is from the elements' crystals and molecules, with no correction. The electrons' responses are plain r²SCAN's. The spectrum is of independent electrons on a finer mesh, with the empty bands raised by HSE06's shift. Tauc's line is fitted where α is 30,000 to 200,000 per cm, and no gap is given where it ends well below the cells' lowest transitions. The index is at 633 nm, from ε∞ in a finite field, with that spectrum's dispersion.", "check_against_measurements": {"summary": "Against measurements on dense films and bulk glasses of oxides and oxynitrides, this method's mean error, and its root-mean-square error in a change, were: density 1% low and 5% (45 cases); Young's modulus 18% low and 21% (29 cases); index 1% high and 3% (34 cases); dielectric constant κ 3% low and 37% (76 cases); Tauc gap 13% low and 23% (31 cases, and 1 with no value). Over amorphous materials of all sorts, they were 1% high and 2% for 50 bond lengths, and 1% high and 13% for 53 coordination numbers. No formation energy or thermal conductivity was compared.", "properties": {"density": {"bar": "met", "least_change_taken_as_resolved": "12%"}, "Young's modulus": {"bar": "missed, with an error in a change of 21% (23% among films), against a bar of 11% and 64% for predicting no change", "least_change_taken_as_resolved": "26%"}, "refractive index": {"bar": "missed, with an error in a change of 4.1% among films, against a bar of 3.5% and 19% for predicting no change", "least_change_taken_as_resolved": "7%"}, "dielectric constant κ": {"bar": "missed, with an error in a change of 37% (45% among films), against a bar of 15% and 90% for predicting no change", "least_change_taken_as_resolved": "57%"}, "Tauc gap": {"bar": "missed, with an error in a change of 23%, against a bar of 9% and 39% for predicting no change", "least_change_taken_as_resolved": "26%"}, "mean bond length": {"bar": "missed, with an error in a change of 2.7% among films, against a bar of 2% and 22% for predicting no change", "least_change_taken_as_resolved": "4%"}, "mean coordination number": {"bar": "missed, with an error in a change of 13% (15% among films), against a bar of 10% and 69% for predicting no change", "least_change_taken_as_resolved": "17%"}}}, "known_limit": "In the comparison with measurements, five of nine films with much La or Zr had a calculated κ of 1.6 to 1.8 times the measured one, though two of LaLuO₃ had a third too little. So a rise in κ that comes from adding either may not be real.", "atoms_in_the_cell": {"Hf": 11, "La": 24, "O": 62, "Zr": 2}, "density_g_per_cm3": 6.962, "youngs_modulus_gpa": 82.829, "mean_coordination": 6.459, "mean_bond_length_angstrom": 2.352, "formation_energy_ev_per_atom": -3.7, "bulk_modulus_gpa": 83.933, "shear_modulus_gpa": 31.01, "failures": [], "structure_from_the_learned_potential": {"cubic_cell_side_angstrom": 11.579, "positions_angstrom": {"Hf": [[0.216, 2.418, 6.717], [8.68, 9.951, 4.444], [5.782, 10.805, 9.84], [2.881, 9.427, 9.875], [6.524, 9.814, 6.562], [1.906, 3.718, 3.511], [8.122, 4.844, 3.321], [3.489, 9.19, 6.866], [5.69, 9.957, 3.64], [10.513, 4.447, 8.802], [0.279, 5.796, 2.311]], "La": [[4.735, 4.496, 1.852], [1.877, 6.104, 7.165], [9.353, 10.974, 11.007], [1.822, 4.58, 10.883], [1.121, 9.94, 1.262], [11.351, 1.08, 3.249], [11.336, 10.274, 7.494], [1.143, 8.577, 4.505], [3.933, 2.659, 8.543], [8.573, 1.343, 6.034], [3.167, 0.548, 4.612], [1.019, 0.925, 10.131], [6.993, 2.292, 10.584], [7.323, 1.494, 2.646], [10.149, 3.053, 0.543], [8.449, 8.022, 8.677], [4.013, 0.95, 0.83], [4.807, 6.493, 9.198], [7.656, 5.648, 11.352], [10.317, 6.14, 5.585], [7.38, 4.571, 7.534], [5.946, 8.399, 0.804], [5.406, 6.764, 4.989], [9.377, 7.91, 1.929]], "O": [[8.926, 4.041, 10.067], [3.636, 4.441, 4.138], [6.719, 2.638, 6.437], [9.32, 0.148, 3.789], [7.529, 9.742, 2.635], [1.083, 2.454, 4.886], [6.959, 11.264, 4.968], [7.54, 0.271, 9.774], [3.063, 7.595, 5.612], [5.236, 5.07, 6.575], [4.192, 10.406, 8.424], [5.396, 8.141, 7.012], [1.456, 10.439, 8.94], [10.131, 8.643, 4.152], [4.351, 11.099, 2.782], [10.899, 0.739, 6.072], [5.693, 2.55, 0.987], [2.679, 10.863, 11.339], [11.464, 0.471, 0.814], [2.177, 5.009, 1.748], [8.719, 10.05, 6.505], [4.711, 10.212, 5.493], [8.067, 5.646, 5.268], [8.142, 3.924, 1.438], [0.039, 3.571, 2.331], [7.015, 8.646, 4.985], [7.03, 6.353, 9.119], [0.293, 5.943, 9.422], [9.955, 5.858, 3.152], [0.217, 7.743, 6.457], [9.84, 2.937, 7.462], [11.562, 3.293, 10.23], [10.58, 0.094, 9.297], [9.453, 5.91, 7.855], [1.17, 10.853, 3.401], [8.574, 2.913, 4.018], [0.214, 4.483, 7.032], [10.829, 6.118, 0.462], [10.552, 8.659, 9.221], [2.855, 7.928, 8.391], [3.04, 4.913, 8.939], [6.929, 9.737, 8.511], [5.862, 3.833, 9.263], [4.973, 8.231, 3.003], [1.519, 1.888, 8.027], [8.654, 1.299, 0.643], [8.156, 8.005, 11.192], [4.787, 8.743, 10.382], [3.804, 2.208, 6.17], [6.129, 4.689, 3.658], [2.618, 2.053, 2.654], [1.708, 8.169, 11.032], [0.64, 7.761, 2.343], [4.974, 1.07, 9.988], [5.906, 10.723, 0.253], [2.743, 2.542, 10.852], [0.869, 5.537, 4.252], [5.317, 1.955, 3.777], [7.534, 6.519, 2.038], [5.295, 6.021, 0.06], [10.727, 9.104, 0.374], [1.977, 10.23, 6.05]], "Zr": [[5.171, 3.3, 5.213], [11.436, 7.588, 10.631]]}}, "structure_relaxed_by_dft": {"cubic_cell_side_angstrom": 11.557, "positions_angstrom": {"Hf": [[0.205, 2.415, 6.694], [8.631, 9.881, 4.479], [5.771, 10.804, 9.82], [2.876, 9.423, 9.876], [6.478, 9.77, 6.602], [1.919, 3.718, 3.485], [8.119, 4.817, 3.306], [3.454, 9.173, 6.86], [5.642, 9.908, 3.67], [10.518, 4.445, 8.765], [0.291, 5.798, 2.303]], "La": [[4.736, 4.595, 1.82], [1.878, 6.093, 7.139], [9.322, 10.927, 10.919], [1.836, 4.605, 10.86], [1.098, 9.988, 1.271], [11.265, 1.104, 3.288], [11.335, 10.268, 7.465], [1.129, 8.542, 4.492], [3.956, 2.697, 8.498], [8.54, 1.326, 6.012], [3.123, 0.516, 4.602], [1.058, 0.948, 10.102], [6.97, 2.292, 10.57], [7.323, 1.487, 2.603], [10.168, 3.003, 0.515], [8.48, 8.004, 8.611], [4.012, 0.975, 0.862], [4.826, 6.51, 9.162], [7.649, 5.621, 11.315], [10.29, 6.154, 5.553], [7.39, 4.54, 7.521], [5.95, 8.41, 0.818], [5.393, 6.698, 4.99], [9.357, 7.881, 1.929]], "O": [[8.925, 4.034, 10.02], [3.649, 4.438, 4.127], [6.674, 2.581, 6.466], [9.267, 0.099, 3.791], [7.492, 9.697, 2.674], [1.041, 2.495, 4.86], [6.941, 11.186, 5.029], [7.517, 0.311, 9.662], [3.051, 7.577, 5.604], [5.21, 4.995, 6.569], [4.234, 10.39, 8.366], [5.353, 8.09, 7.025], [1.513, 10.451, 8.885], [10.076, 8.564, 4.174], [4.27, 10.976, 2.755], [10.879, 0.725, 6.04], [5.664, 2.619, 0.999], [2.674, 10.874, 11.313], [11.441, 0.527, 0.795], [2.204, 5.037, 1.736], [8.701, 9.936, 6.55], [4.676, 10.181, 5.492], [8.029, 5.614, 5.243], [8.176, 3.891, 1.422], [0.069, 3.591, 2.291], [6.969, 8.597, 5.023], [7.054, 6.346, 9.09], [0.28, 5.968, 9.396], [9.943, 5.821, 3.132], [0.194, 7.756, 6.467], [9.808, 2.938, 7.429], [0.011, 3.309, 10.185], [10.596, 0.13, 9.272], [9.448, 5.9, 7.813], [1.1, 10.86, 3.411], [8.62, 2.869, 3.996], [0.21, 4.477, 7.002], [10.817, 6.112, 0.46], [10.525, 8.728, 9.25], [2.834, 7.923, 8.395], [3.048, 4.928, 8.905], [6.919, 9.662, 8.554], [5.87, 3.871, 9.283], [4.984, 8.161, 3.023], [1.526, 1.91, 7.993], [8.628, 1.25, 0.619], [8.145, 7.98, 11.212], [4.774, 8.796, 10.389], [3.747, 2.214, 6.134], [6.132, 4.56, 3.641], [2.627, 2.042, 2.656], [1.705, 8.18, 11.026], [0.61, 7.77, 2.325], [4.947, 1.085, 9.959], [5.97, 10.772, 0.261], [2.765, 2.579, 10.85], [0.888, 5.575, 4.244], [5.328, 1.799, 3.82], [7.48, 6.46, 2.066], [5.285, 6.081, 0.023], [10.694, 9.118, 0.393], [1.952, 10.211, 6.029]], "Zr": [[5.166, 3.239, 5.185], [11.413, 7.603, 10.629]]}}, "run_times": ["melt and quench on the learned potential PET-MAD-S 1.6, 6 runs (99 to 102 atoms): 8,058 to 12,116 s each on 4 vCPUs (AMD EPYC).", "r²SCAN+rVV10 relaxation in VASP, 6 runs (99 to 102 atoms): 563 to 4,730 s each on 16 vCPUs (AMD EPYC, Intel Xeon).", "r²SCAN response to a field in VASP, 4 runs (99 to 102 atoms): 2,339 to 3,613 s each on 16 vCPUs (AMD EPYC, Intel Xeon).", "r²SCAN+rVV10 force constants in VASP, 4 runs (99 to 102 atoms): 1,072 to 2,359 s each on 16 vCPUs (AMD EPYC, Intel Xeon).", "r²SCAN+rVV10 elastic constants in VASP, 6 runs (99 to 102 atoms): 1,625 to 3,120 s each on 16 vCPUs (AMD EPYC, Intel Xeon).", "HSE06 levels in VASP, 4 runs (99 to 102 atoms): 391 to 608 s each on 16 vCPUs (AMD EPYC, Intel Xeon).", "r²SCAN optical spectrum in VASP, 4 runs (99 to 102 atoms): 1,141 to 1,462 s each on 16 vCPUs (AMD EPYC, Intel Xeon)."]}